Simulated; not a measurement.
{"formula": "SnSeS", "space_group": "C2/m", "property": "dielectric response", "method": {"name": "r²SCAN perturbation theory for the field, and r²SCAN+rVV10 finite displacements for the vibrations, at 0 K", "program": "dft", "known_error": "In our tests against measurements, in r²SCAN, electronic permittivities of main-group and closed-shell compounds were typically 4% too high (65 crystals), and static ones under 20 were 4% off (85, mostly measured at room temperature)."}, "notes": ["In our tests on crystals that have gaps under 1.5 eV and no Pb or Bi, the electronic permittivity was up to 40% off.", "The indices and the reflectance, at normal incidence, hold well below the gap and above the vibrations, and the polarisability is by Clausius and Mossotti's relation. A single permittivity is a mean over directions, and the single index and the reflectance follow from the mean electronic permittivity. The principal indices are listed lowest first, and the birefringence is their spread.", "Tensors have x along a and y in the plane of a and b, and a Born tensor is that of the atom at its site's listed position, with a row for each direction of the field.", "The listed frequencies are harmonic, at Γ and transverse, with each degenerate set given once. Stability away from Γ wasn't calculated.", "The values leave out spin–orbit coupling."], "caution": "Some of these results are doubtful; see the notes after them.", "values": {"static_permittivity": 13.8, "electronic_permittivity": 7.26, "ionic_permittivity": 6.56, "refractive_index": 2.7, "principal_refractive_indices": [2.297, 2.86, 2.887], "birefringence": 0.591, "reflectance_below_the_gap": 0.21, "electronic_polarisability_Å3_per_formula_unit": 12.1, "static_permittivity_tensor": [[6.11, 0, -2.25], [0, 18.2, 0], [-2.25, 0, 17.2]], "electronic_permittivity_tensor": [[5.38, 0, -0.55], [0, 8.34, 0], [-0.55, 0, 8.07]], "born_charges_e": [{"site": "Sn", "mean": 3.82, "tensor": [[1.76, 0, -0.6], [0, 4.92, 0], [-0.61, 0, 4.78]]}, {"site": "Se", "mean": -1.79, "tensor": [[-0.76, 0, 0.24], [0, -2.44, 0], [0.27, 0, -2.16]]}, {"site": "S", "mean": -2.04, "tensor": [[-1.0, 0, 0.36], [0, -2.48, 0], [0.34, 0, -2.63]]}], "infrared_active_frequencies_cm-1": [134, 158, 193, 199, 255, 314], "permittivity_that_each_adds": [1.02, 2.32, 2.27, 0.17, 0.66, 0.12], "other_optical_frequencies_cm-1": [71, 83, 136, 136, 146, 217, 221, 254, 304], "highest_polar_longitudinal_frequency_cm-1": 324}, "structure": {"cell": {"a": 12.623, "b": 3.747, "c": 6.472, "beta": 100.68}, "sites": [["Sn", "4i", 0.2507, 0, 0.2469], ["Se", "4i", 0.3785, 0, 0.6308], ["S", "4i", 0.1337, 0, 0.876]], "relaxed_in": "r²SCAN+rVV10", "starting_structure": "a calculated one from the Alexandria database"}, "ground_state": {"method": "r²SCAN+rVV10", "program": "dft", "energy_above_hull_meV_per_atom": 9, "magnetic_order": "none"}, "notes_on_the_results": {"notes": ["Light that passes straight through the layers has indices of 2.860 and 2.887, which differ by 0.027. The least direct gap is only 0.99 eV in r²SCAN+rVV10, whose gaps are usually too narrow, so the electronic permittivity and the figures that grow with it may be too large. In our tests r²SCAN's ε∞ was 7% above measurement in GaAs, but 29% in Cu₂O, whose band edge has d states.", "For a field straight across the layers the static permittivity is 5.67. Of the 6.56 that the ions add to the mean permittivity, 2.32 comes from the vibration at 158 cm⁻¹ (kinetic energy 57% Se and 42% Sn), 2.27 from that at 193 cm⁻¹ (74% S and 25% Sn) and 1.02 from that at 134 cm⁻¹ (65% Se, 23% Sn and 12% S). The polar vibrations' mean frequency, weighted by what each adds and taken over inverse squares, is 170 cm⁻¹.", "The lowest optical vibration's kinetic energy is 73% Sn and 22% Se, and the highest one's 63% S and 33% Sn.", "The structure's symmetry forbids piezoelectricity.", "The remaining notes are on the crystal's structure and ground state.", "At its size, the gap in r²SCAN+rVV10 is typically 20 to 40% too narrow, by our tests, and can be under half the real one."]}, "run_times": {"this_property": ["r²SCAN+rVV10 finite-difference Γ-point phonons with their ground state (6 atoms, 160 k-points): 61 s on 16 vCPUs (Intel Xeon).", "r²SCAN DFPT permittivity and Born charges with their ground state (6 atoms, 160 k-points, further k-points of its own for the field's response): 44 s on 16 vCPUs (Intel Xeon).", "Together these used 28 vCPU-minutes."]}}